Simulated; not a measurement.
{"formula": "FeNiPd6", "space_group": "P4/mmm", "property": "Bader charges", "method": {"name": "r²SCAN, with Bader's analysis of the density", "program": "our DFT code", "known_error": "In our tests on over 100 crystals, our DFT code's and VASP's mean charges of an element differed by 0.01 e in the median, and by about 0.3 e at most, in perchlorates, where our DFT code's match a calculation with all the electrons."}, "notes": ["A Bader charge is not an oxidation state: in a salt it's usually smaller, and in an alloy it also counts how the atoms share the space.", "Our own script averages the atoms' charges, and gives any maximum of the density on a bond between two like atoms of a non-metal or metalloid to those atoms.", "Electrons between the atoms, as in an electride, count as an atom's unless the density has a maximum there.", "The remaining notes are on the crystal's structure and ground state.", "r²SCAN puts the magnetic metals Cr, Fe and Co too low in energy beside many of their compounds, so one that has been made can seem unstable, most of all where that element is among its competing phases.", "r²SCAN can give a metal moments that are too large, or that the real one lacks, and can choose the wrong order."], "structure": {"cell": {"a": 5.457, "c": 3.833}, "sites": [["Fe", "1a", 0, 0, 0], ["Ni", "1c", 0.5, 0.5, 0], ["Pd", "2f", 0, 0.5, 0], ["Pd", "4k", 0.2491, 0.2491, 0.5]], "relaxed_in": "r²SCAN", "starting_structure": "a calculated one from the Alexandria database"}, "values": {"mean_charges_e": {"Fe": 0.87, "Ni": 0.4, "Pd": -0.21}, "mean_basin_volumes_Å3": {"Fe": 10.6, "Ni": 11.3, "Pd": 15.4}}, "ground_state": {"method": "r²SCAN", "program": "our DFT code", "energy_above_hull_meV_per_atom": 45, "magnetic_order": "ferromagnetic"}, "run_times": {"this_property": ["Our DFT code, r²SCAN single point with Bader charges, with its SCF unconverged (8 atoms, 784 k-points, spin-polarised): 6.1 min on 4 vCPUs (Intel Xeon).", "Our DFT code, r²SCAN single point with Bader charges (8 atoms, 784 k-points, spin-polarised): 5.4 min on 16 vCPUs (Intel Xeon).", "Together these used 1.8 vCPU-hours."]}}